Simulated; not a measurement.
{"formula": "C15H12F2N4O", "space_group": "P-1", "property": "spin–orbit splittings at the band edges", "method": {"name": "r²SCAN with spin–orbit coupling", "program": "dft", "known_error": "In our tests on 11 semiconductors with no atom heavier than tellurium, r²SCAN's split-off energies were typically 5% under the measured ones (in Carrier and Wei, arXiv:cond-mat/0403409), while its gaps are usually too narrow, and its spin splittings have had only one test against measurement (Sakano et al., arXiv:1205.3005)."}, "notes": ["The bands, and so the gap, were made self-consistent with spin–orbit coupling, with no atom moved.", "The crystal has an inversion, which with time reversal keeps every level twofold, so no band's spins are split.", "Coordinates of k are in the reciprocal axes of the conventional cell.", "The remaining notes are on the crystal's structure and ground state.", "In a crystal of molecules, the gap in r²SCAN+rVV10 was typically 35 to 45% narrower than by G₀W₀ in our tests."], "structure": {"cell": {"a": 5.966, "b": 7.512, "c": 14.754, "alpha": 90.32, "beta": 79.39, "gamma": 88.13}, "sites": [["C", "2i", 0.0007, 0.4158, 0.3408], ["C", "2i", 0.053, 0.4289, 0.7974], ["C", "2i", 0.0843, 0.4706, 0.2506], ["C", "2i", 0.152, 0.3108, 0.3875], ["C", "2i", 0.2031, 0.0725, 0.5862], ["C", "2i", 0.2227, 0.5347, 0.617], ["C", "2i", 0.2395, 0.0955, 0.1007], ["C", "2i", 0.2746, 0.3781, 0.7561], ["C", "2i", 0.2896, 0.9803, 0.2536], ["C", "2i", 0.3236, 0.1951, 0.0249], ["C", "2i", 0.3514, 0.4313, 0.6663], ["C", "2i", 0.3329, 0.7522, 0.9204], ["C", "2i", 0.3747, 0.0714, 0.1682], ["C", "2i", 0.4095, 0.8544, 0.8433], ["C", "2i", 0.466, 0.7266, 0.9876], ["H", "2i", -0.0119, 0.3872, 0.8671], ["H", "2i", 0.1264, 0.8273, 0.3969], ["H", "2i", 0.0745, 0.0358, 0.1076], ["H", "2i", 0.168, 0.6923, 0.9284], ["H", "2i", 0.258, 0.4327, 0.2185], ["H", "2i", 0.2904, 0.5733, 0.547], ["H", "2i", 0.3264, 0.2863, 0.3501], ["H", "2i", 0.3058, 0.8744, 0.7906], ["H", "2i", 0.3831, 0.2973, 0.792], ["H", "2i", 0.4043, 0.1132, 0.4602], ["H", "2i", 0.4138, 0.9362, 0.2954], ["H", "2i", 0.4092, 0.6498, 0.049], ["O", "2i", 0.3491, 0.979, 0.6147], ["N", "2i", 0.0109, 0.8921, 0.3649], ["N", "2i", 0.0736, 0.9704, 0.2823], ["N", "2i", 0.0878, 0.2473, 0.4684], ["N", "2i", 0.2497, 0.1493, 0.5015], ["F", "2i", 0.1955, 0.2172, 0.9586], ["F", "2i", 0.4355, 0.6242, 0.3761]], "relaxed_in": "r²SCAN+rVV10", "starting_structure": "a measured one from the Crystallography Open Database"}, "values": {"r²SCAN_gap_without_the_coupling_eV": 2.73, "r²SCAN_gap_with_the_coupling_eV": 2.73, "valence_top_at": "near k = (0, 0.42, 0)", "conduction_bottom_at": "zone-boundary point k = (0, 0, 0.5)", "valence_spin_splitting_meV": 0, "valence_spin_splitting_coefficient_α_eV_Å": 0, "conduction_spin_splitting_meV": 0, "conduction_spin_splitting_coefficient_α_eV_Å": 0}, "ground_state": {"method": "r²SCAN+rVV10", "program": "dft", "energy_above_hull_meV_per_atom": 326, "magnetic_order": "none"}, "notes_on_the_results": {"notes": ["Without the coupling, neither edge is a threefold level that lies clear of the other bands, so no split-off energy is given.", "The remaining notes are on the crystal's structure and ground state.", "Its volume ends 8% smaller than in the measured structure from which it began. The calculation leaves out thermal and zero-point expansion."]}, "run_times": {"this_property": ["r²SCAN single point, 2 runs (68 atoms): 19 s (16 k-points) and 32 s (60 k-points) on 16 vCPUs (Intel Xeon).", "r²SCAN single point with band energies, 3 runs (68 atoms, 16 k-points): from 16 s (bands at 15 k-points) to 35 s (bands at 74 k-points) on 16 vCPUs (Intel Xeon), summing to 82 s.", "r²SCAN+SOC single point with band energies (68 atoms, 16 k-points, with a search for the band edges over many further k-points): 40 s on 16 vCPUs (Intel Xeon).", "Together these used 46 vCPU-minutes."]}}